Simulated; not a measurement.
{"formula": "YAgOS", "space_group": "Pcca", "property": "spin–orbit splittings at the band edges", "method": {"name": "r²SCAN with spin–orbit coupling", "program": "dft", "known_error": "In our tests on 11 semiconductors with no atom heavier than tellurium, r²SCAN's split-off energies were typically 5% under the measured ones (in Carrier and Wei, arXiv:cond-mat/0403409), while its gaps are usually too narrow, and its spin splittings have had only one test against measurement (Sakano et al., arXiv:1205.3005)."}, "notes": ["The bands, and so the gap, were made self-consistent with spin–orbit coupling, with no atom moved.", "The crystal has an inversion, which with time reversal keeps every level twofold, so no band's spins are split.", "Coordinates of k are in the reciprocal axes of the conventional cell.", "The remaining notes are on the crystal's structure and ground state.", "r²SCAN puts Cu's and Ag's filled d levels too high, so such a compound's gap is typically 0.6 to 1.1 eV too narrow, and can close."], "structure": {"cell": {"a": 5.407, "b": 9.302, "c": 5.518}, "sites": [["Ag", "4d", 0.25, 0, 0.1328], ["Y", "4c", 0, 0.3796, 0.25], ["O", "4e", 0.25, 0.5, 0.001], ["S", "4c", 0, 0.787, 0.25]], "relaxed_in": "r²SCAN", "starting_structure": "a calculated one from the Open Quantum Materials Database"}, "values": {"r²SCAN_gap_without_the_coupling_eV": 2.62, "r²SCAN_gap_with_the_coupling_eV": 2.61, "valence_top_at": "zone-boundary point k = (0, 0.5, 0)", "conduction_bottom_at": "Γ", "valence_spin_splitting_meV": 0, "valence_spin_splitting_coefficient_α_eV_Å": 0, "conduction_spin_splitting_meV": 0, "conduction_spin_splitting_coefficient_α_eV_Å": 0}, "ground_state": {"method": "r²SCAN", "program": "dft", "energy_above_hull_meV_per_atom": 52, "magnetic_order": "none"}, "notes_on_the_results": {"notes": ["Without the coupling, neither edge is a threefold level that lies clear of the other bands, so no split-off energy is given.", "The remaining notes are on the crystal's structure and ground state.", "The crystal's relaxation began in space group Pba2 with 16 atoms in the primitive cell, and ended within 0.03 Å of the higher symmetry of space group Pcca."]}, "run_times": {"this_property": ["r²SCAN+SOC single point with band energies (16 atoms, 36 k-points, with a search for the band edges over many further k-points): 20 s on 16 vCPUs (Intel Xeon)."]}}